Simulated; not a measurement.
{"material": "ReO₃ on c-BN(001)", "family": "contacts to nitride semiconductors", "design": {"semiconductor": "c-BN", "face": "(001)", "contact": "ReO3"}, "name": "ReO₃ on c-BN(001)", "semiconductor": "c-BN", "semiconductor_face": "(001)", "contact": "ReO3", "contact_structure": "relaxed from COD 1010031", "contact_space_group": "Pm-3m", "spin": "none, so any magnetic order is left out", "terminating_element": null, "segregated_element": null, "method": "Periodic cells of alternating semiconductor and contact, each with two interfaces and its own orientation of the contact, which takes the strain. The learned potential PET-MAD chose each cell's endings and arrangement. Our DFT code then relaxed all but the semiconductor's middle in r²SCAN (PAW, 480 eV). A barrier joins r²SCAN's Fermi level to the bulk's HSE06 band edges through the electrostatic potential in that middle, with spin–orbit coupling in the valence edge. It and the interface energy are means of the cell's two interfaces. The interface energy is against the bulk semiconductor and the strained contact, whose strain energy is the learned potential's, at the chemical potentials given, which are in the middle of any range that is left free, and against the pure element for any added atoms. That with no reservoir has each cell at the potentials that favour it least, of those that the two crystals allow. A relaxation has settled once its forces are under 0.12 eV/Å and the next step promises under 0.03 eV, or once they are under 0.35 eV/Å and two steps have gained under 0.03 eV.", "check_against_measurements": {"summary": "This method failed its comparison with measurements on such contacts. Against published electron barriers of 13 contacts on GaN and AlN, it was 1.16 eV off (root mean square), though studies of n-type and p-type layers differ by more than that among themselves. Within one study, the difference between two contacts was 1.00 eV off, which is worse than the 0.42 eV of predicting none. AlGaN₂, BN, most compounds and interface energies are unchecked. That comparison came before the search was made to favour stoichiometric faces, and a rerun of most of its cases was still worse than predicting none. The calculated gaps of GaN and AlN are 3.15 and 5.61 eV, against a measured 3.43 (Liu et al., MRS Proceedings) and 6.02 (Physical Review B 82, 075208, 2010). So these values are this method's, and aren't known to be a real contact's.", "properties": {}}, "notes": ["every interface is clean and at 0 K; the search lets the outer 3 to 4 Å of each crystal mix, which for a reactive metal can take up most or all of the contact, as that may be only 11 Å thick", "the search is short and can miss the lowest arrangement, and the barriers have no image lowering or band bending", "the k-mesh is shifted to leave out the zone's centre, so states at a band's very edge aren't sampled; a negative barrier means that the Fermi level lies in the band, and its size is rough", "VASP supplied the band edges' small steps from the k-mesh to the true extrema, and the spin–orbit shift", "in choosing the cells, any more or less N than a stoichiometric face has was priced at whichever end of the semiconductor's range of chemical potentials favours it least"], "caution": "Some of these results are doubtful; see the notes after them.", "electron_barrier_eV": 4.68, "hole_barrier_eV": 1.1, "hse06_band_gap_eV": 5.78, "interface_energy_J_per_m2": -3.58, "interface_energy_with_no_reservoir_J_per_m2": 1.33, "values_are": "means over the cells", "cells_without_a_result": 0, "barrier_standard_error_eV": 0.27, "barrier_standard_error_is": "from the 0.27 eV by which such a contact's cells usually scatter", "chemical_potentials_against_the_elements_eV": {"B": -1.32, "N": -1.32, "Re": -3.53, "O": -1.18}, "cells": [{"contact_face": "(100)", "contact_strains_percent": [-3.5, -3.5], "area_angstrom2": 26.1, "formula": "B37N32O23Re5", "electron_barrier_eV": 4.68, "hole_barrier_eV": 1.1, "interface_energy_J_per_m2": -3.58, "k_mesh": [6, 6, 1], "largest_force_eV_per_angstrom": 0.191, "relaxation_settled": true, "thickest_mixed_layer_angstrom": 0.9, "contact_atoms": 28, "contact_atoms_over_3.6_angstrom_from_the_semiconductors": 13, "structure_from_the_learned_potential": {"lattice_angstrom": [[5.11, 0.0, 0.0], [0.0, 5.11, 0.0], [-1.196, -0.86, 28.464]], "species": ["O", "O", "B", "O", "O", "O", "O", "B", "B", "B", "B", "N", "N", "N", "N", "B", "B", "B", "B", "N", "N", "N", "N", "B", "B", "B", "B", "N", "N", "N", "N", "B", "B", "B", "B", "N", "N", "N", "N", "B", "B", "B", "B", "N", "N", "N", "N", "B", "B", "B", "B", "N", "N", "N", "N", "B", "B", "B", "B", "N", "N", "N", "N", "B", "B", "B", "B", "N", "N", "N", "N", "B", "B", "B", "B", "O", "O", "O", "O", "Re", "O", "O", "O", "Re", "Re", "O", "O", "O", "O", "O", "O", "Re", "Re", "O", "O", "O", "O"], "cartesian_positions_angstrom": [[2.852, 3.71, -10.149], [1.088, 1.309, -10.192], [1.222, 1.286, -8.907], [1.279, 2.46, -8.071], [1.274, 0.096, -8.092], [3.844, 2.547, -7.959], [3.838, 0.008, -7.964], [5.033, 0.006, -7.211], [5.035, 2.55, -7.204], [2.634, 5.118, -7.223], [2.64, 2.55, -7.218], [2.54, 3.835, -6.324], [0.017, 3.834, -6.318], [5.107, 1.276, -6.283], [2.556, 1.278, -6.291], [3.833, 3.833, -5.419], [1.28, 3.833, -5.421], [1.279, 1.274, -5.41], [3.831, 1.277, -5.4], [3.827, 2.559, -4.509], [1.274, 2.556, -4.508], [3.83, 5.106, -4.509], [1.278, 5.105, -4.504], [2.55, 2.558, -3.611], [2.554, -0.002, -3.61], [5.108, 2.557, -3.612], [5.11, -0.002, -3.611], [2.555, 3.832, -2.71], [2.555, 1.278, -2.71], [5.11, 3.832, -2.71], [5.11, 1.278, -2.71], [3.832, 1.278, -1.807], [3.832, 3.832, -1.807], [1.278, 1.278, -1.807], [1.278, 3.832, -1.807], [3.832, 2.555, -0.903], [3.832, 5.11, -0.903], [1.278, 2.555, -0.903], [1.278, 5.11, -0.903], [0.0, 0.0, 0.0], [0.0, 2.555, 0.0], [2.555, 0.0, 0.0], [2.555, 2.555, 0.0], [0.0, 1.278, 0.903], [0.0, 3.832, 0.903], [2.555, 1.278, 0.903], [2.555, 3.832, 0.903], [1.278, 3.832, 1.807], [1.278, 1.278, 1.807], [3.832, 3.832, 1.807], [3.832, 1.278, 1.807], [1.278, 5.11, 2.71], [1.278, 2.555, 2.71], [3.832, 5.11, 2.71], [3.832, 2.555, 2.71], [2.557, 2.554, 3.615], [2.557, 0.002, 3.615], [0.0, 2.554, 3.612], [0.0, 0.001, 3.612], [5.111, 1.278, 4.506], [5.105, 3.832, 4.508], [2.557, 1.279, 4.514], [2.555, 3.832, 4.515], [1.274, 3.834, 5.41], [3.833, 3.832, 5.417], [3.841, 1.277, 5.418], [1.275, 1.278, 5.416], [1.273, 2.553, 6.299], [1.272, 0.005, 6.301], [3.836, 0.011, 6.314], [3.842, 2.542, 6.316], [5.107, 5.035, 7.22], [0.006, 2.627, 7.222], [2.559, 5.046, 7.222], [2.555, 2.612, 7.228], [2.558, 3.831, 7.953], [0.007, 3.83, 7.988], [2.515, 1.297, 8.06], [0.028, 1.255, 8.078], [1.226, 1.132, 9.695], [2.267, 5.04, 10.215], [1.691, 2.549, 10.59], [4.934, 0.657, 10.731], [2.101, 2.859, 12.828], [4.61, 0.298, 12.654], [3.081, 1.334, 12.548], [1.035, 4.349, 12.71], [3.576, 3.876, 12.33], [0.568, 1.821, 12.949], [2.437, 2.947, 14.54], [4.401, 0.158, 14.508], [2.05, 2.863, 16.686], [4.646, 0.302, 16.318], [3.149, 1.366, 16.589], [1.07, 4.378, 16.22], [3.599, 3.921, 16.71], [0.597, 1.824, 16.102]]}, "structure_relaxed_in_r2scan": {"lattice_angstrom": [[5.11, 0.0, 0.0], [0.0, 5.11, 0.0], [-1.175, -0.854, 28.405]], "species": ["O", "O", "B", "O", "O", "O", "O", "B", "B", "B", "B", "N", "N", "N", "N", "B", "B", "B", "B", "N", "N", "N", "N", "B", "B", "B", "B", "N", "N", "N", "N", "B", "B", "B", "B", "N", "N", "N", "N", "B", "B", "B", "B", "N", "N", "N", "N", "B", "B", "B", "B", "N", "N", "N", "N", "B", "B", "B", "B", "N", "N", "N", "N", "B", "B", "B", "B", "N", "N", "N", "N", "B", "B", "B", "B", "O", "O", "O", "O", "Re", "O", "O", "O", "Re", "Re", "O", "O", "O", "O", "O", "O", "Re", "Re", "O", "O", "O", "O"], "cartesian_positions_angstrom": [[2.874, 3.73, -10.178], [1.09, 1.302, -10.199], [1.224, 1.282, -8.9], [1.279, 2.46, -8.096], [1.278, 0.094, -8.106], [3.84, 2.537, -7.981], [3.838, 0.011, -7.983], [5.028, 0.002, -7.215], [5.029, 2.544, -7.214], [2.641, 5.121, -7.22], [2.642, 2.548, -7.22], [2.537, 3.834, -6.34], [0.015, 3.827, -6.335], [5.112, 1.273, -6.3], [2.558, 1.28, -6.302], [3.83, 3.832, -5.422], [1.278, 3.834, -5.428], [1.28, 1.276, -5.415], [3.835, 1.276, -5.406], [3.83, 2.558, -4.513], [1.279, 2.559, -4.512], [3.832, 5.105, -4.512], [1.28, 5.106, -4.511], [2.553, 2.558, -3.613], [2.554, -0.002, -3.613], [5.111, 2.558, -3.616], [5.113, -0.003, -3.615], [2.555, 3.832, -2.71], [2.555, 1.278, -2.71], [5.11, 3.832, -2.71], [5.11, 1.278, -2.71], [3.832, 1.278, -1.807], [3.832, 3.832, -1.807], [1.278, 1.278, -1.807], [1.278, 3.832, -1.807], [3.832, 2.555, -0.903], [3.832, 5.11, -0.903], [1.278, 2.555, -0.903], [1.278, 5.11, -0.903], [0.0, 0.0, 0.0], [0.0, 2.555, 0.0], [2.555, 0.0, 0.0], [2.555, 2.555, 0.0], [0.0, 1.278, 0.903], [0.0, 3.832, 0.903], [2.555, 1.278, 0.903], [2.555, 3.832, 0.903], [1.278, 3.832, 1.807], [1.278, 1.278, 1.807], [3.832, 3.832, 1.807], [3.832, 1.278, 1.807], [1.278, 5.11, 2.71], [1.278, 2.555, 2.71], [3.832, 5.11, 2.71], [3.832, 2.555, 2.71], [2.556, 2.551, 3.615], [2.556, -0.002, 3.613], [-0.002, 2.553, 3.611], [-0.002, -0.001, 3.613], [5.108, 1.277, 4.511], [5.108, 3.829, 4.515], [2.553, 1.274, 4.515], [2.557, 3.83, 4.519], [1.275, 3.828, 5.411], [3.834, 3.826, 5.417], [3.833, 1.274, 5.422], [1.273, 1.273, 5.419], [1.273, 2.546, 6.314], [1.275, -0.001, 6.311], [3.836, 0.006, 6.326], [3.836, 2.535, 6.334], [5.108, 5.026, 7.217], [0.004, 2.643, 7.22], [2.559, 5.021, 7.211], [2.547, 2.622, 7.223], [2.554, 3.826, 7.969], [0.008, 3.833, 8.005], [2.507, 1.28, 8.086], [0.027, 1.259, 8.103], [1.248, 1.15, 9.662], [2.264, 5.076, 10.258], [1.703, 2.581, 10.511], [4.919, 0.661, 10.64], [2.094, 2.86, 12.784], [4.617, 0.301, 12.609], [3.072, 1.329, 12.537], [1.059, 4.376, 12.674], [3.6, 3.865, 12.364], [0.552, 1.839, 12.877], [2.396, 2.947, 14.527], [4.427, 0.187, 14.486], [2.094, 2.892, 16.592], [4.68, 0.328, 16.278], [3.151, 1.357, 16.546], [1.13, 4.436, 16.192], [3.66, 3.915, 16.652], [0.596, 1.873, 16.076]]}}], "notes_on_the_results": {"notes": ["a negative interface energy may mean that the two crystals gain by reacting, or may come from where a free chemical potential was put in its range. The barrier is that of the arrangements found, and another search could give a different one", "the search could add or remove atoms at the chemical potentials given, as if from a reservoir, and the interface energy includes what that gained; had the two crystals been their only source, with pure elements left over, the same cells would give 1.33 J/m², or less if those elements reacted in turn"]}, "run_times": ["structure search with the learned potential PET-MAD, 2 runs (97 to 160 atoms): 788 to 790 s each on 16 vCPUs (AMD EPYC).", "r²SCAN relaxation in our DFT code (97 atoms): 145 s on 16 vCPUs (Intel Xeon).", "r²SCAN single point in our DFT code (97 atoms): 239 s on 16 vCPUs (Intel Xeon)."]}